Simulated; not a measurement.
{"formula": "Ni(IO3)2·2H2O", "space_group": "Pbca", "property": "magnetic ground state among collinear orders", "method": {"name": "r²SCAN+rVV10", "program": "dft", "known_error": "On insulators without a U in our tests, it told rightly whether a magnet has a net moment or is an antiferromagnet in 124 of 135, missed measured ordered moments by 0.4 μB on average, and gave an order to 9 of 22 that really have none. Its competing phases and elements may have used any of our builds. Put on one zero, their energies agreed within 0.13 meV per atom in nine of ten, but about one magnetic run in fifty ended in another state."}, "notes": ["The moments are spins alone, and a site's is that within a sphere whose radius is about 0.4 of its atom's shortest bond.", "A label such as O1 counts that element's sites, in the structure's order.", "The values with spin–orbit coupling rest on a further run, with no atom moved and the spins started along c. All the others leave it out.", "Without a U, the gap in r²SCAN+rVV10 of a compound with moments on an open d shell can be several times too narrow."], "caution": "Some of these results are doubtful; see the notes after them.", "structure": {"cell": {"a": 6.508, "b": 9.049, "c": 11.988}, "sites": [["Ni", "4a", 0, 0, 0], ["H", "8c", 0.2491, 0.1053, 0.145], ["H", "8c", 0.2257, 0.0669, 0.6474], ["I", "8c", 0.2149, 0.7252, 0.8649], ["O", "8c", 0.0527, 0.2104, 0.9492], ["O", "8c", 0.1725, 0.2222, 0.7266], ["O", "8c", 0.1758, 0.5761, 0.3719], ["O", "8c", 0.2587, 0.0182, 0.0971]], "relaxed_in": "r²SCAN+rVV10", "starting_structure": "a calculated one from the Materials Project"}, "values": {"magnetic_order": "antiferromagnetic", "kind_of_order_is_decided_in_this_method": true, "net_moment_μB_per_formula_unit": 0.0, "site_moments_μB": {"Ni": [1.66, -1.66], "O1": [0.04, -0.04], "O3": [0.03, -0.03]}, "with_spin_orbit": {"sizes_of_spin_moments_μB": {"Ni": 1.66}}, "without_it_on_the_same_k_points": {"sizes_of_spin_moments_μB": {"Ni": 1.66}}, "list_of_orders": [{"order": "the ground state's order (spins opposed in all of the Ni–Ni pairs at 5.57 Å and none at 6.82 Å)", "energy_meV_per_magnetic_atom": -1.0}, {"order": "spins opposed in all of the Ni–Ni pairs at 5.57 Å and half at 6.82 Å", "energy_meV_per_magnetic_atom": -1.0}, {"order": "spins opposed in all of the Ni–Ni pairs at 5.57 Å and all at 6.82 Å", "energy_meV_per_magnetic_atom": -0.9}, {"order": "spins opposed in half of the Ni–Ni pairs at 5.57 Å and all at 6.82 Å", "energy_meV_per_magnetic_atom": -0.5}, {"order": "parallel spins", "energy_meV_per_magnetic_atom": 0}]}, "ground_state": {"method": "r²SCAN+rVV10", "program": "dft", "energy_above_hull_meV_per_atom": 0}, "notes_on_the_results": {"notes": ["By their coarse meshes of k-points, the list's energies can be several meV off.", "Spins are opposed in all of the Ni–Ni pairs at 5.57 Å and in none at 6.51 Å. The spins form alternating (010) layers, 4.5 Å apart.", "This is the lowest state found from 11 collinear starts. The list's distances and energies, per Ni, are from rougher runs with fewer k-points, on the structure relaxed from parallel spins. With the full k-points, and relaxed only where that promised a gain, this state lies 1.0 meV per Ni below parallel spins. Relaxing this order promised next to no gain, so its structure is the one to which the parallel start relaxed. The list leaves out further states, from −0.5 up."]}}